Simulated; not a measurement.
{"formula": "Na4Y3ScO8", "space_group": "R-3m", "property": "relaxed structure and formation energy", "method": {"name": "r²SCAN", "program": "dft", "known_error": "On oxides and halides in our tests, it missed measured formation enthalpies by 0.07 eV per atom and volumes by 1% on average. Its competing phases and elements may have used any of our builds. Put on one zero, their energies agreed within 0.13 meV per atom in nine of ten, but about one magnetic run in fifty ended in another state."}, "notes": ["A learned potential took the relaxation's first steps, and DFT finished it. No distortion of lower symmetry was looked for, except any that an order of spins or orbitals brings, so the crystal may be unstable against one.", "The hull is built from a list of measured and predicted phases of these elements, in the same method. Most of those were relaxed by a learned potential and then loosely by DFT, which in a few left the potential's cell as it was.", "In our tests the cohesive energies of 22 transition metals missed by 0.4 eV per atom on average, and a compound carries its elements' errors in proportion.", "A label such as Na1 counts that element's sites, in the structure's order.", "Our list of phases has no other structure of this formula, so none was compared.", "The gap in r²SCAN is typically 20 to 30% too narrow, by our tests."], "caution": "Some of these results are doubtful; see the notes after them.", "structure": {"cell": {"a": 6.687, "c": 16.42}, "sites": [["Na", "3a", 0, 0, 0], ["Na", "9e", 0.5, 0, 0], ["Y", "9d", 0.5, 0, 0.5], ["Sc", "3b", 0, 0, 0.5], ["O", "6c", 0, 0, 0.2381], ["O", "18h", 0.1602, 0.8398, 0.5698]], "relaxed_in": "r²SCAN", "before_relaxation": {"source": "a calculated one from the Alexandria database", "space_group": "R-3m", "cell": {"a": 6.747, "c": 16.691}, "sites": [["Na", "3a", 0, 0, 0], ["Na", "9e", 0.5, 0, 0], ["Y", "9d", 0.5, 0, 0.5], ["Sc", "3b", 0, 0, 0.5], ["O", "6c", 0, 0, 0.2378], ["O", "18h", 0.1602, 0.8398, 0.5694]]}}, "values": {"formation_energy_eV_per_atom": -3.042, "energy_above_hull_meV_per_atom": 26, "cohesive_energy_eV_per_atom": 5.76, "band_gap_eV": 4.76, "density_g_per_cm3": 4.16, "volume_Å3_per_atom": 13.25, "magnetic_order": "none", "dimensions_of_bonding": 3, "is_polar": false, "nearest_neighbours_Å": {"Sc–O": 2.18, "Y–O": 2.26, "Na–O": 2.47}, "neighbours": {"Na1": "6 O at 2.56 Å [NaO₆ octahedron, angles 85 to 95°]", "Na2": "6 O (4 at 2.47 and 2 at 2.48 Å) [NaO₆ octahedron, angles 81 to 99°]", "Y": "6 O (2 at 2.26 and 4 at 2.28 Å) [YO₆ octahedron, angles 81 to 99°]", "Sc": "6 O at 2.18 Å [ScO₆ octahedron, angles 85 to 95°]", "O1": "3 Y at 2.26 Å and 3 Na at 2.48 Å", "O2": "1 Sc at 2.18 Å, 2 Y at 2.28 Å and 3 Na (2 at 2.47 and 1 at 2.56 Å)"}, "shortest_distances_of_other_pairs_Å": {"Na–Na": 3.34, "Y–Y": 3.34, "Y–Sc": 3.34, "Na–Y": 3.35, "Na–Sc": 3.35}, "lowest_mixture_of_other_formulas": [{"formula": "NaYO2", "space_group": "C2/c", "share_of_atoms": 0.75, "formation_energy_eV_per_atom": -3.053, "structure_is_from": "the Materials Project"}, {"formula": "NaScO2", "space_group": "R-3m", "share_of_atoms": 0.25, "formation_energy_eV_per_atom": -3.114, "structure_is_from": "the Materials Project"}], "energy_above_that_mixture_meV_per_atom": 26}, "notes_on_the_results": {"notes": ["Through its 6 O, Na1 shares edges with 6 Na and 6 Y, and corners with 6 Sc. Through its 6 O, Na2 shares edges with 6 Na, 4 Y and 2 Sc, and corners with 6 Y. Through its 6 O, Y shares edges with 6 Na, 4 Y and 2 Sc, and corners with 6 Na. Through its 6 O, Sc shares edges with 6 Na and 6 Y, and corners with 6 Na.", "The formation energy is relative to bcc Na, hcp Y (ferromagnetic in r²SCAN, unlike the real metal; the moments lower that metal by about 40 meV per Y atom), hcp Sc (ferromagnetic in r²SCAN, unlike the real metal; the moments lower that metal by about 40 meV per Sc atom) and O₂ molecules.", "No moments survive from a start with parallel spins.", "Whether the band gap is direct is left open, since the calculated cell is nearly 4 copies of a smaller one, whose bands it folds together."]}, "run_times": {"relaxation_and_ground_state": ["The learned potential PET-MAD, first guess at the structure, which DFT may not use (16 atoms): 21 s on 4 vCPUs (AMD EPYC).", "r²SCAN single point, 2 runs (16 atoms): 11 s (50 k-points, spin-polarised) and 14 s (6×6×6 k-mesh) on 4 vCPUs (Intel Xeon).", "r²SCAN relaxation (16 atoms, 50 k-points, 5 steps): 17 s on 4 vCPUs (Intel Xeon).", "r²SCAN single point with band energies, 2 runs (16 atoms, 50 k-points): 9 s (bands at 18 k-points) and 13 s (bands at 32 k-points) on 4 vCPUs (Intel Xeon).", "Together these used 5.7 vCPU-minutes."]}}